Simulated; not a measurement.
{"formula": "RhTi4S8", "space_group": "C2/m", "property": "magnetic moments under pressure", "method": {"name": "r²SCAN, from cells of slightly less and more volume with the shape and atoms relaxed, at 0 K", "program": "dft", "known_error": "In our tests of r²SCAN on three strongly magnetic metals, the net moment's fall with pressure was within 12% of the measured one in two of them, but three times too small in YFe₂, and in 29 crystals whose d ln m/d ln V was 1 or more, another meta-GGA found no magnetic order in half, and typically differed by a factor of two in the rest."}, "caution": "The crystal's structure or ground state is in some doubt; see the notes after the results.", "values": {"log_moment_slope_with_log_volume": null, "hydrostatic_bulk_modulus_GPa": 76.1}, "structure": {"cell": {"a": 11.423, "b": 6.856, "c": 8.148, "beta": 133.63}, "sites": [["Rh", "2a", 0, 0, 0], ["Ti", "4h", 0, 0.2603, 0.5], ["Ti", "4i", 0.2617, 0, 0.0053], ["S", "4i", 0.0311, 0, 0.3262], ["S", "4i", 0.4552, 0, 0.6661], ["S", "8j", 0.2077, 0.2449, 0.1685]], "relaxed_in": "r²SCAN", "starting_structure": "a guess, made by putting other elements into another crystal's structure, and relaxing or resizing it with learned potentials"}, "ground_state": {"method": "r²SCAN", "program": "dft", "energy_above_hull_meV_per_atom": 0, "magnetic_order": "ferromagnetic", "kind_of_order_is_decided_in_this_method": false}, "notes_on_the_results": {"notes": ["With 2% less and more volume (steps of 0.02 in ln V), and the shape and atoms relaxed, in the same magnetic order, the pressure changes by +1.60 and −1.44 GPa, which is a bulk modulus of 76.1 GPa. Each 1% of volume changes a by 0.44%, b by 0.26% and c by 0.38%, and the angles too.", "The moments are too weak for a slope, at 0.043 μB per atom. From the squeezed cell to the stretched one, the integral of the spin density's size is 0.033, 0.043 and 0.049 μB per atom.", "The remaining notes are on the crystal's structure and ground state.", "The magnetic order is undecided, since the lowest states are too close to rank with confidence. DFT often gives a metal weak moments that the real one lacks, so this one's may not be real."]}, "run_times": {"this_property": ["r²SCAN relaxation in a fixed cell, 7 runs (13 atoms, 360 k-points, spin-polarised): from 17 s (1 step) to 72 s (5 steps) on 16 vCPUs (AMD EPYC), summing to 6.0 min."]}}